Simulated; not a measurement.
{"material": "amorphous SiO₂/largely crystalline HfO₂ with an oxide layer of 75% La and 25% Lu", "family": "dipole layers between amorphous silica and largely crystalline hafnia", "design": {"dopant": "Lu", "codopant": "La", "share": 75}, "added_cations_1e14_per_cm2": {"La": 5.44, "Lu": 1.81}, "method": "Learned potentials made this structure. NEP89 quenched the two films, and PET-MAD relaxed them, and then, with every mass set to 25 u, melted the middle of the stack at 5000 K, held it at 3200 K for 4.5 ps, cooled it to 1400 K in 9 ps and then to 100 K, and relaxed it. r²SCAN in our DFT code at 500 eV (PAW, Γ point, dipole correction) then relaxed it for up to 12 steps, towards 0.12 eV/Å. Atoms tagged 0 stayed where the potentials put them, and those tagged 2 moved as one body. The undoped stacks' and crystalline oxides' values were calculated beforehand in our DFT code, with the same PAW files. A threshold shift is the vacuum step of a blank, which is the same stack with a layer of HfO₂, less this stack's.", "check_against_measurements": {"summary": "This method missed its check against measured shifts twice. At first, against the stack with no layer, only three of La, Al, Y, Mg and Sc had the right sign, where four were asked. The blank was brought in after that, and Ti, Ta, Sr and three lanthanides were tried, the last with Y standing in for them in the melt. Differences between layers were then 0.32 V off (root mean square), where 0.25 was allowed and predicting no change gives 0.44. Against the blank, ten of the 11 shifts were too negative, and two of the three measured as positive weren't reproduced. The most negative shift was about twice the largest reported for it, and for the four new elements with negative measured shifts, differences were no better than predicting none. So the check supports a large change's direction, and not its size. Most measured doses are unknown, and two values are inferred from abstracts. The other elements, and the gap, thickness and energy, are unchecked.", "properties": {"threshold shift": {"bar": "missed, with differences between layers 0.32 V off, where 0.25 was allowed and predicting no change gives 0.44, and two of three measured positive shifts not reproduced", "least_change_taken_as_resolved": "0.75 V"}}}, "limits": "There is no silicon channel, gate metal or fixed charge, and the layer was put at the interface by hand. The potentials have no explicit long-range electrostatics. PET-MAD's energies favour large dipoles more than r²SCAN's do, so it probably exaggerates differences between layers. The slab's free faces can set its gap. The melt's height is fixed by an assumed volume for each oxide, which the added thickness mostly repeats.", "zero_of_the_shifts": "The blank only adds HfO₂ to HfO₂, which should shift nothing, yet its vacuum step lies 0.26 ± 0.05 V from that of the stack with no layer, for an unknown cause. So the zero of these shifts is unsure by about that much, and those from the blank were mostly more negative than the measured ones.", "cells": 128, "threshold_shift_V": {"mean": -0.518, "standard_error": 0.065}, "added_thickness_angstrom": {"mean": 2.82, "standard_error": 0.022}, "slab_gap_r2SCAN_plus_HSE06_opening_eV": {"mean": 5.0, "standard_error": 0.035}, "energy_per_cation_from_crystalline_oxide_eV": {"mean": -0.37, "standard_error": 0.033}, "single_cells_shifts_V": [-0.79, -0.21, -0.0, -0.3, -1.45, 0.98, -0.12, -1.19, -1.49, 0.25, -0.32, 0.18, -1.05, 0.97, -0.11, -0.72, -2.15, -1.42, 0.66, 0.33, -1.22, 0.41, -1.11, -0.87, 0.06, 0.23, -0.75, 0.22, -1.79, -0.65, -0.98, -0.57, 0.61, 0.31, 0.68, -0.94, -1.59, -1.16, 0.78, -0.95, -0.86, 0.63, 0.35, -0.65, -0.58, 0.02, -0.21, -0.33, -1.3, 0.35, 1.51, 0.08, -1.4, -0.03, -0.49, -0.81, -0.59, -0.72, -1.62, -0.87, 0.22, -0.59, -0.17, -1.87, -1.01, -0.4, -0.22, -0.03, -0.9, 0.07, -0.64, 0.24, 1.03, -0.88, -0.22, -0.69, -0.66, -2.05, -0.28, -0.93, -1.24, 0.43, -0.71, -0.46, -0.43, -0.61, -0.17, -0.06, -1.08, -0.98, -0.36, -1.3, -0.62, -0.2, -0.25, -2.12, -2.26, -0.79, -0.74, -2.73, -0.99, -1.3, -0.58, -0.86, -0.53, -0.88, -0.81, -0.52, 0.34, -0.31, -0.69, -1.61, -0.38, -0.53, -0.19, -0.34, -0.36, -1.27, 0.21, -0.88, 0.47, -0.73, 0.85, -0.77, -1.18, -0.67, -0.31, -0.09], "report": "Means over 128 cells, each ± its standard error. Of its oxygens, 46% also bind Si and 59% Hf. Its depths have a standard deviation of 2.1 Å.\nLu: effective coordination number 5.2, with Lu–O bonds of 2.20 Å. Of its oxygens, 48% also bind Si and 50% Hf. Its depths have a standard deviation of 2.1 Å.\nAgainst the stack with no layer, Si–O–Si bridges change by −3.0 ± 0.2 a cell, and oxygens on just one Si by +6.1 ± 0.4. Against the blank, whose HfO₂ itself opens about two bridges, they change by −1.0 ± 0.2 and +2.0 ± 0.4.\nThickness added to the stack with no layer: +2.82 ± 0.02 Å. The melt was held 2.89 Å taller, by an assumed 39.9 Å³ for each added cation with its oxygen, so this thickness mostly repeats an input.\nGap of the whole slab: 5.00 ± 0.04 eV, against 5.09 in the blank. It is r²SCAN's mean of 4.00 eV, plus the 1.00 eV that HSE06 adds in 4 of the cells.\nIn r²SCAN the highest filled state lies 93% on O, with 24% in the two unmelted outer layers. In r²SCAN the lowest empty state lies 43% on O, 37% on Hf, 15% on La, with 54% in the two unmelted outer layers. A state's shares are as our DFT code divides it among the atoms, and another division would give other shares.\nEnergy to take in a cation from La₂O₃ (space group 164, relaxed in r²SCAN in VASP) and Lu₂O₃ (space group 206, relaxed in r²SCAN in VASP): −0.37 ± 0.03 eV. It includes what the fast quench leaves in the glass.\nr²SCAN's root mean square force on the melted atoms was 0.18 eV/Å before it relaxed them. The largest force left in a cell has a median of 0.11 eV/Å, and is at most 1.43.", "run_times": ["melt and quench of 2 cells with the learned potential PET-MAD, 64 runs (164 atoms): 2,238 to 6,788 s each on 4 vCPUs (AMD EPYC, Intel Xeon).", "r²SCAN relaxation in our DFT code, 128 runs (164 atoms): 142 to 1,430 s each on 16 vCPUs (AMD EPYC, Intel Xeon).", "HSE06 single point in our DFT code, 4 runs (164 atoms): 454 to 847 s each on 16 vCPUs (AMD EPYC, Intel Xeon)."]}